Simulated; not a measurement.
{"formula": "Zn2SnO4", "space_group": "P4_122", "property": "a dopant's or impurity's charge states, levels and formation energy", "of": {"defect": "Ag on Zn's site", "site": ["Zn", "4a", 0, 0.225, 0]}, "series": ["Guests on Zn's site in Zn2SnO4 (P4_122)", "Ag on Zn's site in different crystals"], "results": {"r²SCAN": {"method": {"name": "r²SCAN supercell at one k-point, searched from several starting structures in PBEsol, corrected for its size, and set against HSE06's band edges", "program": "VASP 6.6.1 for the supercells and the alignment of the band edges, and our DFT code for the host's permittivities, gap in HSE06 and competing phases, with our own scripts for the search, the relaxations and the size correction", "known_error": "As it's run here, against 33 measured levels of 4d and 5d metals on a site (21 in Si or Ge), this method was 0.18 eV off on average, or 14% of the gap (35% at worst), and mostly too high, where guessing mid-gap is 26% off. Any that it didn't find in the gap (5) count as at its edge. That passed our mark. As it's run here, 23 levels of single acceptors were 0.20 eV from measured ones on average, or 48% of their mean depth, and mostly too deep. It gave no value for 1 more, which may be the harder ones. The tests of the method as it's run here weren't blind: the calculation, and our rules for which values count, were refined after results on those cases had been seen, though nothing was fitted to them. With earlier builds and no larger supercell, a blind test missed our pass mark on 15 acceptors, whose depths were 0.20 eV from measured ones on average (75% of the mean depth), and mostly too large. Formation energies were checked only for 8 interstitial 3d metals in Si, and were 0.43 eV (16%) from measured ones on average, and mostly too low.", "formation_energies": "They are VASP's, and aren't shifted to our DFT code's, since no repeat in that code gave one. Only one of the host's elements is set by our DFT code's formation energy of the host. VASP's PAW files here are lighter, and on 247 binary compounds such files' formation energies differed from our DFT code's by 2% on average, but by up to 0.6 eV an ion in oxides."}, "values": {"stable_charges": null, "transition_levels": null, "formation_energy_with_fermi_level_at_valence_band_top_eV": null, "formation_energy_with_fermi_level_in_mid_gap_eV": null}}, "HSE06": {"method": {"name": "HSE06 supercell at one k-point, with the atoms relaxed from where r²SCAN left them after a search in PBEsol, and also from where the other hybrid did, and corrected for its size", "program": "Our DFT code, after the semilocal runs in VASP 6.6.1, with our own scripts for the search, the relaxations and the size correction", "known_error": "As it's run here, against 33 measured levels of 4d and 5d metals on a site (21 in Si or Ge), this method was 0.12 eV off on average, or 10% of the gap (32% at worst), and mostly too high, where guessing mid-gap is 26% off. Any that it didn't find in the gap (6) count as at its edge. That passed our mark. As it's run here, 22 levels of single acceptors were 0.12 eV from measured ones on average, or 29% of their mean depth. It gave no value for 2 more, which may be the harder ones. The tests of the method as it's run here weren't blind: the calculation, and our rules for which values count, were refined after results on those cases had been seen, though nothing was fitted to them."}, "values": {"stable_charges": null, "transition_levels": null}}, "DD-RSH-CAM": {"method": {"name": "DD-RSH-CAM supercell at one k-point, with the atoms relaxed from where r²SCAN left them after a search in PBEsol, and also from where the other hybrid did, and corrected for its size", "program": "Our DFT code, after the semilocal runs in VASP 6.6.1, with our own scripts for the search, the relaxations and the size correction", "known_error": "As it's run here, against 31 measured levels of 4d and 5d metals on a site (21 in Si or Ge), this method was 0.17 eV off on average, or 13% of the gap (32% at worst), and mostly too high, where guessing mid-gap is 25% off. Any that it didn't find in the gap (6) count as at its edge. That passed our mark. It gave no value for 2 more. As it's run here, 20 levels of single acceptors were 0.53 eV from measured ones on average, or 122% of their mean depth, and mostly too deep. We count that as a miss. It gave no value for 4 more, which may be the harder ones. The tests of the method as it's run here weren't blind: the calculation, and our rules for which values count, were refined after results on those cases had been seen, though nothing was fitted to them."}, "values": {"stable_charges": null, "transition_levels": null}}}, "agreement": "No functional gave this defect settled charges or levels, so there are none to compare.", "explaining_quantities": {"about": "These are for the first supercell, and the charges that came out stable, except those whose energy is only an estimate. Each functional relaxes from the last one's structure, and stops once it's predicted to gain under 8 meV more (16 in r²SCAN, after its first step), so distances may be a few hundredths of an Å off its own minimum, or still the last one's. One k-point can split bonds that should be equal, by as much as 6% for a soft centre in a narrow gap, and so a splitting of that size doesn't show a real distortion. A guest's move off its site may be false too. Orbitals are Kohn–Sham ones at the supercell's one k-point, which misses the band edges, and count from that functional's own valence-band top with no correction for the cell's charge, so they aren't transition levels. The nearest atoms needn't all be bonded.", "host_band_edges_on_r²SCAN's_structure_with_the_mean_potentials_aligned": {"r²SCAN": {"valence_band_top_eV": 0.0, "conduction_band_bottom_eV": 2.01}, "HSE06": {"valence_band_top_eV": -0.96, "conduction_band_bottom_eV": 2.31}}, "r²SCAN": {"moments_and_shares": "within VASP's atomic spheres", "nearest_atoms_of_the_replaced_atom_Å": {"O": [2.05, 2.05, 2.11, 2.11, 2.22, 2.22]}, "by_charge": {"+2": {"is_settled": false, "nearest_atoms_Å": {"O": [2.05, 2.05, 2.06, 2.08, 2.2, 2.24]}, "guest_off_its_site_Å": 0.11, "largest_move_of_a_host_atom_Å": 0.1, "the_cell's_moment_μB": 1, "moment_on_the_guest_μB": 0.29, "highest_filled_orbital": {"eV": -0.05, "percent_on_the_guest": 0}, "lowest_empty_orbital": {"eV": 0.22, "percent_on_the_guest": 36}}, "+1": {"is_settled": false, "nearest_atoms_Å": {"O": [2.15, 2.16, 2.17, 2.17, 2.2, 2.2]}, "guest_off_its_site_Å": 0.08, "largest_move_of_a_host_atom_Å": 0.07, "the_cell's_moment_μB": 2, "moment_on_the_guest_μB": 0.71, "highest_filled_orbital": {"eV": -0.05, "percent_on_the_guest": 14}, "lowest_empty_orbital": {"eV": 0.98, "percent_on_the_guest": 42}}, "0": {"is_settled": false, "nearest_atoms_Å": {"O": [2.17, 2.2, 2.2, 2.23, 2.35, 2.44]}, "guest_off_its_site_Å": 0.05, "largest_move_of_a_host_atom_Å": 0.29, "the_cell's_moment_μB": 1, "moment_on_the_guest_μB": 0.45, "highest_filled_orbital": {"eV": 0.85, "percent_on_the_guest": 43}, "lowest_empty_orbital": {"eV": 1.49, "percent_on_the_guest": 52}}, "-1": {"is_settled": false, "nearest_atoms_Å": {"O": [2.29, 2.29, 2.39, 2.39, 2.49, 2.49], "Zn": [2.83, 2.83]}, "guest_off_its_site_Å": 0.15, "largest_move_of_a_host_atom_Å": 0.34, "the_cell's_moment_μB": 0, "highest_filled_orbital": {"eV": 1.46, "percent_on_the_guest": 61}, "lowest_empty_orbital": {"eV": 2.78, "percent_on_the_guest": 1}}}}, "HSE06": {"moments_and_shares": "Hirshfeld's and Voronoi's, in our DFT code", "nearest_atoms_of_the_replaced_atom_Å": {"O": [2.05, 2.05, 2.11, 2.11, 2.22, 2.22]}, "by_charge": {"+2": {"is_settled": false, "nearest_atoms_Å": {"O": [2.01, 2.02, 2.02, 2.05, 2.18, 2.23]}, "guest_off_its_site_Å": 0.1, "largest_move_of_a_host_atom_Å": 0.11, "the_cell's_moment_μB": 1, "moment_on_the_guest_μB": 0.29, "highest_filled_orbital": {"eV": -0.04, "percent_on_the_guest": 0}, "lowest_empty_orbital": {"eV": 1.56, "percent_on_the_guest": 35}}, "+1": {"is_settled": false, "nearest_atoms_Å": {"O": [2.14, 2.14, 2.16, 2.16, 2.19, 2.19]}, "guest_off_its_site_Å": 0.08, "largest_move_of_a_host_atom_Å": 0.06, "the_cell's_moment_μB": 2, "moment_on_the_guest_μB": 0.77, "highest_filled_orbital": {"eV": -0.01, "percent_on_the_guest": 18}, "lowest_empty_orbital": {"eV": 2.3, "percent_on_the_guest": 39}}, "0": {"is_settled": false, "nearest_atoms_Å": {"O": [2.14, 2.17, 2.18, 2.21, 2.34, 2.43]}, "guest_off_its_site_Å": 0.04, "largest_move_of_a_host_atom_Å": 0.28, "the_cell's_moment_μB": 1, "moment_on_the_guest_μB": 0.51, "highest_filled_orbital": {"eV": 0.91, "percent_on_the_guest": 32}, "lowest_empty_orbital": {"eV": 3.04, "percent_on_the_guest": 50}}, "-1": {"is_settled": false, "nearest_atoms_Å": {"O": [2.28, 2.28, 2.38, 2.38, 2.48, 2.49], "Zn": [2.84, 2.84]}, "guest_off_its_site_Å": 0.15, "largest_move_of_a_host_atom_Å": 0.33, "the_cell's_moment_μB": 0, "highest_filled_orbital": {"eV": 1.51, "percent_on_the_guest": 50}, "lowest_empty_orbital": {"eV": 4.08, "percent_on_the_guest": 1}}}}, "DD-RSH-CAM": {"moments_and_shares": "Hirshfeld's and Voronoi's, in our DFT code", "nearest_atoms_of_the_replaced_atom_Å": {"O": [2.05, 2.05, 2.12, 2.12, 2.22, 2.22]}, "by_charge": {"+2": {"is_settled": false, "nearest_atoms_Å": {"O": [1.98, 1.99, 1.99, 2.01, 2.34, 2.37]}, "guest_off_its_site_Å": 0.09, "largest_move_of_a_host_atom_Å": 0.24, "the_cell's_moment_μB": 1, "moment_on_the_guest_μB": 0.1, "highest_filled_orbital": {"eV": -0.04, "percent_on_the_guest": 0}, "lowest_empty_orbital": {"eV": 3.55, "percent_on_the_guest": 13}}, "+1": {"is_settled": false, "nearest_atoms_Å": {"O": [2.12, 2.12, 2.15, 2.15, 2.18, 2.18]}, "guest_off_its_site_Å": 0.07, "largest_move_of_a_host_atom_Å": 0.05, "the_cell's_moment_μB": 2, "moment_on_the_guest_μB": 0.81, "highest_filled_orbital": {"eV": -0.05, "percent_on_the_guest": 0}, "lowest_empty_orbital": {"eV": 4.05, "percent_on_the_guest": 41}}, "0": {"is_settled": false, "nearest_atoms_Å": {"O": [2.14, 2.17, 2.17, 2.21, 2.35, 2.43]}, "guest_off_its_site_Å": 0.05, "largest_move_of_a_host_atom_Å": 0.27, "the_cell's_moment_μB": 1, "moment_on_the_guest_μB": 0.56, "highest_filled_orbital": {"eV": 0.94, "percent_on_the_guest": 26}, "lowest_empty_orbital": {"eV": 4.89, "percent_on_the_guest": 55}}, "-1": {"is_settled": false, "nearest_atoms_Å": {"O": [2.28, 2.28, 2.38, 2.38, 2.47, 2.48]}, "guest_off_its_site_Å": 0.12, "largest_move_of_a_host_atom_Å": 0.31, "the_cell's_moment_μB": 0, "highest_filled_orbital": {"eV": 1.53, "percent_on_the_guest": 45}, "lowest_empty_orbital": {"eV": 5.57, "percent_on_the_guest": 1}}}}}, "structure": {"host": {"relaxed_in": "r²SCAN", "relaxed_by": "our DFT code", "cell": {"a": 6.133, "c": 8.615}, "sites": [["Zn", "4a", 0, 0.225, 0], ["Zn", "4c", 0.2538, 0.2538, 0.375], ["Sn", "4b", 0.5, 0.2339, 0], ["O", "8d", 0.0103, 0.2554, 0.7561], ["O", "8d", 0.2574, 0.4776, 0.9901]], "starting_structure": "a calculated one from the Alexandria database"}, "defect_in_r²SCAN": {"supercell_vectors_Å": [[6.133, 6.133, -8.615], [6.133, -6.133, -8.615], [-6.133, 6.133, -8.615]], "the_16_nearest_atoms_from_the_guest_by_charge_Å": {"+2, not settled": [["O", 0.05, 0.05, -2.05], ["O", -0.07, 0.08, 2.05], ["O", -1.54, -1.36, 0.03], ["O", 1.54, 1.39, -0.07], ["O", 1.63, -1.48, -0.05], ["O", -1.66, 1.51, 0.1], ["Zn", 1.44, -1.52, -2.17], ["Zn", -1.44, -1.49, 2.21], ["Sn", 1.47, 1.6, -2.19], ["Sn", -1.5, 1.62, 2.18], ["Sn", 3.13, -0.07, 0.0], ["Sn", -3.13, -0.01, 0.01], ["O", 2.92, 0.09, -2.06], ["O", -2.93, 0.09, 2.07], ["Zn", -1.56, -3.07, -1.11], ["Zn", 1.61, 0.08, 3.26]], "+1, not settled": [["O", -1.62, -1.42, 0.06], ["O", 1.62, -1.42, -0.06], ["O", -0.08, 0.11, 2.17], ["O", 0.08, 0.11, -2.17], ["O", -1.62, 1.49, 0.09], ["O", 1.62, 1.49, -0.1], ["Zn", -1.41, -1.46, 2.18], ["Zn", 1.41, -1.46, -2.18], ["Sn", -1.47, 1.62, 2.19], ["Sn", 1.47, 1.62, -2.19], ["Sn", -3.12, -0.01, 0.01], ["Sn", 3.12, -0.01, -0.01], ["O", -2.93, 0.12, 2.07], ["Zn", -1.56, -3.05, -1.1], ["Zn", 1.56, -3.05, 1.1], ["O", 2.94, 0.12, -2.07]], "0, not settled": [["O", -1.66, -1.39, 0.06], ["O", -0.11, 0.16, 2.19], ["O", 0.08, 0.13, -2.2], ["O", 1.64, 1.51, -0.1], ["O", 1.78, -1.53, -0.13], ["O", -1.79, 1.66, 0.12], ["Zn", 1.4, -1.45, -2.14], ["Zn", -1.42, -1.41, 2.16], ["Sn", 1.46, 1.64, -2.18], ["Sn", -1.49, 1.68, 2.16], ["Sn", -3.11, 0.06, 0.0], ["Sn", 3.12, -0.03, -0.02], ["Zn", -1.57, -2.99, -1.1], ["Zn", 1.57, -3.02, 1.08], ["Zn", 1.58, 0.15, 3.23], ["O", -2.95, 0.16, 2.08]], "-1, not settled": [["O", -1.84, -1.35, 0.13], ["O", 1.83, -1.36, -0.14], ["O", -0.12, 0.35, 2.36], ["O", 0.11, 0.35, -2.36], ["O", 1.73, 1.79, -0.11], ["O", -1.73, 1.79, 0.11], ["Zn", -1.38, -1.22, 2.15], ["Zn", 1.37, -1.22, -2.15], ["Sn", 3.09, 0.21, -0.02], ["Sn", -3.1, 0.21, 0.01], ["Sn", 1.44, 1.84, -2.15], ["Sn", -1.44, 1.84, 2.15], ["Zn", 1.57, -2.83, 1.09], ["Zn", -1.57, -2.83, -1.09], ["O", -0.06, -2.8, 2.2], ["O", 0.05, -2.8, -2.21]]}}}, "notes": {"on all the methods": ["Charges from +3 to −3 were calculated, in a supercell of 112 atoms whose images lie 12.2 Å apart. There, at one mean-value k-point, away from Γ, VASP relaxed 77 defect structures with PBEsol, and then, with r²SCAN, the best at each charge that the defect held. A relaxation stops, often at its first step in the second functional, once it is predicted to gain under 4 meV more in the first or 8 meV in the second (16 after its first step), and that gain is counted. One that runs out of steps may have up to 50 meV left. The size correction (after Kumagai and Oba) uses a static permittivity of 10.9. Each of two sites of Zn had its own search through the charges. The numbers here are for the site Zn1, on which the defect costs least in r²SCAN, to within 0.05 eV, at a charge of 0.", "The levels on the other site are only for information, and are from r²SCAN's energies, counted from HSE06's valence-band top. On Zn2 it costs 0.33 eV more in mid-gap, and has (+1/0) at 1.06 eV; (0/−1) at 1.96 eV.", "Only the nearest neighbours are listed, so longer bonds may be left out.", "An element's sites are numbered in the order in which the structure lists them.", "Every value leaves out spin–orbit coupling, which in r²SCAN hardly changes the host's gap.", "The host was relaxed with its symmetry kept. On a coarser k-mesh that both codes took, VASP's gap with the supercell's PAW files differs from our DFT code's in HSE06 by −0.052 eV (−1.6%), and in DD-RSH-CAM by −0.070 eV (−1.5%). The conduction-band bottom is set by our DFT code's gap, so depths below it from VASP's cells would change by as much against VASP's own.", "DD-RSH-CAM's share of exact exchange comes from the electronic permittivity in r²SCAN, and wasn't made self-consistent. Fitted to the screening in the random-phase approximation on r²SCAN's bands, its inverse range is 1.46 Å⁻¹.", "The search can miss a lower structure. In the quickest 59 settled defects of a random sample, twelve further random starting structures at each charge that they held lowered the least energy at some Fermi level by over 0.1 eV in 8, in r²SCAN's first supercell, and by up to 1.3 eV (26% of that gap). This record's search had no such random structures.", "To scale any error here, 0.1 eV is 3.1% of this crystal's gap in HSE06. The tests and other runs of ours that the methods' notes cite mostly used earlier builds of the programs."], "on r²SCAN": ["The band edges are HSE06's, by our DFT code, 3.3 eV apart, with the top placed by VASP. Aligned by the mean electrostatic potential, HSE06's valence-band top lies 0.96 eV below r²SCAN's, and its conduction-band bottom 0.30 eV above r²SCAN's, whose gap is 2.01 eV with the supercell's settings. Unless it is said below, a deep level stays put while those edges move, so its depth changes by that edge's shift.", "The defect's levels aren't settled, since at a charge of +3 a run didn't finish or didn't settle.", "The study goes on without counting those runs of the defect, so none of the numbers below is settled. That leaves no calculated state at a charge of +3, though one there may be stable. It may lie far lower, so any formation energy below may be far too high, and any charge beyond those that were calculated is a guess. As the Fermi level rises through the gap, the defect's charge goes from +2 to +1, then 0, then −1. (+2/+1) lies 0.59 eV above the valence-band top and 2.68 eV below the conduction-band bottom. (+1/0) lies 1.72 eV above the valence-band top and 1.55 eV below the conduction-band bottom. (0/−1) lies 2.55 eV above the valence-band top and 0.72 eV below the conduction-band bottom. A missing state could only deepen the acceptor level.", "At a charge of −1, it has 6 O at 2.29 to 2.49 Å, where Zn had 6 O at 2.05 to 2.21 Å. At a charge of 0, with one unpaired electron and 45% of the atoms' spin on one Ag, it has 6 O at 2.17 to 2.44 Å, where Zn had 6 O at 2.05 to 2.21 Å. At a charge of +1, with two unpaired electrons and 36% of the atoms' spin on one Ag, it has 6 O at 2.15 to 2.20 Å, where Zn had 6 O at 2.05 to 2.21 Å. At a charge of +2, with one unpaired electron and 72% of the atoms' spin on one Ag and two O, it has 6 O at 2.05 to 2.24 Å, where Zn had 6 O at 2.05 to 2.21 Å.", "Formation energy, not settled: 1.67 eV with the Fermi level in mid-gap (−0.55 eV at the valence-band top and 1.03 eV at the conduction-band bottom), under the conditions of growth that favour the defect most, with chemical potentials, counted from the elements at 0 K, of 0.00 eV for Ag and −2.18 eV for Zn, in equilibrium with elemental Ag, O₂ gas at 1000 K and 1 bar and solid ZnO from the Materials Project. Where the energy is below zero, the defect would form until it had moved the Fermi level. These energies put the crystal 7 meV per atom above its competing phases of other formulas, which is within the functional's error, so it is taken as level with them, which narrows the chemical potentials' range or fixes them.", "At a charge of 0 the defect can capture a hole from the valence-band top, which frees 1.72 eV. Its luminescence isn't settled, since its levels aren't, so these numbers are only for information. The atoms then move, by 2.0 amu^½ Å in mass-weighted distance, and give 0.71 eV to phonons, so the emission peaks at 1.00 eV. Of that relaxation, 0.25 eV is the correction for the cell's size, mostly for the ions' polarisation beyond it. The motion and its forces are only those within the cell. By the forces that set off that motion, the phonons' mean energy is 41 meV, and so the Huang–Rhys factor is 17. That makes the band 0.40 eV wide at half its height in the cold, and 0.50 eV at 300 K. The two states' parabolas cross 0.35 eV up, which is the classical barrier to capture without light. Any error in HSE06's gap passes into these energies.", "Where Ag has a partly filled d or f shell, its levels are less sure, since r²SCAN misplaces such a shell.", "The chemical potentials rest on energies at 0 K in r²SCAN, by our DFT code, of the elements, the host and any competing phases, each relaxed within its symmetry and searched for lower magnetic states in small cells. Those phases were picked from lists of known and predicted crystals by earlier calculations and learned potentials' estimates, so one may have been missed. Unmeasured cells that seem to be only the host with a little of the guest weren't counted."], "on HSE06": ["The defect's levels aren't settled, since at a charge of +3 a run didn't finish or didn't settle. The study goes on without counting those runs of the defect, so none of the numbers below is settled. That leaves no calculated state at a charge of +3, though one there may be stable. It may lie far lower, so any formation energy below may be far too high, and any charge beyond those that were calculated is a guess.", "Our DFT code then relaxed the perfect cell and five of the defect's structures in HSE06, on the same lattice. The perfect cell's atoms moved by up to 0.02 Å, which gained 0.13 eV, and the defect's structures were given the same moves beforehand. The valence-band top and the gap of 3.31 eV are HSE06's by our DFT code for the crystal's own cell, whose atoms were relaxed likewise, but on a k-mesh and with its symmetry kept. That widened the gap by 0.04 eV.", "At each structure's end our DFT code searched for a lower electronic state, with the net spin free. The atoms were held in that search, so it can miss a state that is lower only once they have moved. For the states that count it found none more than 0.03 eV lower.", "At a charge of +2 the defect was also relaxed from the structure and spin that it has in DD-RSH-CAM, which gave no clearly lower state that it holds tightly.", "As the Fermi level rises through the gap, the defect's charge goes from +2 to +1, then 0, then −1. (+2/+1) lies 0.29 eV above the valence-band top and 3.02 eV below the conduction-band bottom. (+1/0) lies 1.42 eV above the valence-band top and 1.89 eV below the conduction-band bottom. (0/−1) lies 2.37 eV above the valence-band top and 0.94 eV below the conduction-band bottom.", "Counting from the valence-band top, the study from r²SCAN's energies, in HSE06's gap of 3.27 eV on r²SCAN's structure, has (+2/+1) at 0.59 eV; (+1/0) at 1.72 eV; (0/−1) at 2.55 eV.", "At a charge of −1, it has 6 O at 2.28 to 2.49 Å, where Zn had 6 O at 2.05 to 2.21 Å. At a charge of 0, with one unpaired electron and 49% of the atoms' spin on one Ag, it has 6 O at 2.14 to 2.43 Å, where Zn had 6 O at 2.05 to 2.21 Å. At a charge of +1, with two unpaired electrons and 38% of the atoms' spin on one Ag, it has 6 O at 2.14 to 2.19 Å, where Zn had 6 O at 2.05 to 2.21 Å. At a charge of +2, with one unpaired electron and 78% of the atoms' spin on two O and one Ag, it has 6 O at 2.01 to 2.23 Å, where Zn had 6 O at 2.05 to 2.21 Å.", "The defect's own relaxation in HSE06 gained 0.09 eV at +2, 0.03 eV at +1, 0.03 eV at 0 and 0.02 eV at −1.", "At a charge of +1 the defect can capture an electron from the conduction-band bottom, which frees 1.89 eV. Its luminescence isn't settled, since its levels aren't, so these numbers are only for information. The atoms then move, by 2.0 amu^½ Å in mass-weighted distance, and give 0.98 eV to phonons, so the emission peaks at 0.91 eV. Of that relaxation, 0.29 eV is the correction for the cell's size, mostly for the ions' polarisation beyond it. The motion and its forces are only those within the cell. By the forces that set off that motion, the phonons' mean energy is 60 meV, and so the Huang–Rhys factor is 16. That makes the band 0.57 eV wide at half its height in the cold, and 0.63 eV at 300 K. The two states' parabolas cross 0.21 eV up, which is the classical barrier to capture without light. Any error in HSE06's gap passes into these energies.", "Where Ag has a partly filled d or f shell, its levels are less sure, since its starting structures and spins come from semilocal functionals, and a hybrid too can misplace such a shell. That near the valence-band top, and at so high a charge, (+2/+1) may not lie in the gap at all, given the error of the correction for the cell's size."], "on DD-RSH-CAM": ["The defect's levels aren't settled, since at a charge of +3 a run didn't finish or didn't settle. The study goes on without counting those runs of the defect, so none of the numbers below is settled. That leaves no calculated state at a charge of +3, though one there may be stable. It may lie far lower, so any formation energy below may be far too high, and any charge beyond those that were calculated is a guess.", "Our DFT code then relaxed the perfect cell and five of the defect's structures in DD-RSH-CAM, on the same lattice. The perfect cell's atoms moved by up to 0.04 Å, which gained 0.55 eV, and the defect's structures were given the same moves beforehand. The valence-band top and the gap of 4.78 eV are DD-RSH-CAM's by our DFT code for the crystal's own cell, whose atoms were relaxed likewise, but on a k-mesh and with its symmetry kept. That widened the gap by 0.08 eV. DD-RSH-CAM's share of exact exchange falls from 100% at short range to 24% at long range, which is the inverse of the crystal's electronic permittivity, and is half way between at 0.3 Å.", "At each structure's end our DFT code searched for a lower electronic state, with the net spin free. The atoms were held in that search, so it can miss a state that is lower only once they have moved. For the states that count it found none more than 0.03 eV lower.", "At a charge of +2 the defect was also relaxed from the structure and spin that it has in HSE06, which gave no clearly lower state that it holds tightly.", "As the Fermi level rises through the gap, the defect's charge goes from +2 to +1, then 0, then −1. (+2/+1) lies 1.02 eV above the valence-band top and 3.76 eV below the conduction-band bottom. (+1/0) lies 2.27 eV above the valence-band top and 2.51 eV below the conduction-band bottom. (0/−1) lies 3.29 eV above the valence-band top and 1.49 eV below the conduction-band bottom.", "Counting from the valence-band top, the study from r²SCAN's energies, in HSE06's gap of 3.3 eV, has (+2/+1) at 0.59 eV; (+1/0) at 1.72 eV; (0/−1) at 2.55 eV. That puts (+2/+1) 2.68 eV, (+1/0) 1.55 eV and (0/−1) 0.72 eV below HSE06's conduction-band bottom.", "At a charge of −1, it has 6 O at 2.28 to 2.48 Å, where Zn had 6 O at 2.05 to 2.21 Å. At a charge of 0, with one unpaired electron and 52% of the atoms' spin on one Ag, it has 6 O at 2.14 to 2.43 Å, where Zn had 6 O at 2.05 to 2.21 Å. At a charge of +1, with two unpaired electrons and 39% of the atoms' spin on one Ag, it has 6 O at 2.12 to 2.18 Å, where Zn had 6 O at 2.05 to 2.21 Å. At a charge of +2, with one unpaired electron and 74% of the atoms' spin on one O, it has 6 O at 1.98 to 2.37 Å, where Zn had 6 O at 2.05 to 2.21 Å.", "The defect's own relaxation in DD-RSH-CAM gained 0.26 eV at +2, 0.06 eV at +1, 0.04 eV at 0 and 0.03 eV at −1.", "At a charge of +1 the defect can capture an electron from the conduction-band bottom, which frees 2.51 eV. Its luminescence isn't settled, since its levels aren't, so these numbers are only for information. The atoms then move, by 2.1 amu^½ Å in mass-weighted distance, and give 1.07 eV to phonons, so the emission peaks at 1.44 eV. Of that relaxation, 0.29 eV is the correction for the cell's size, mostly for the ions' polarisation beyond it. The motion and its forces are only those within the cell. By the forces that set off that motion, the phonons' mean energy is 63 meV, and so the Huang–Rhys factor is 17. That makes the band 0.61 eV wide at half its height in the cold, and 0.67 eV at 300 K. The two states' parabolas cross 0.48 eV up, which is the classical barrier to capture without light. Any error in DD-RSH-CAM's gap passes into these energies.", "Where Ag has a partly filled d or f shell, its levels are less sure, since its starting structures and spins come from semilocal functionals, and a hybrid too can misplace such a shell."]}, "run_times": ["HSE06 single point, with a search for lower states, in our DFT code (112 atoms): 18 s on one H100.", "HSE06 relaxation, with a search for lower states, in our DFT code (112 atoms): 21 s on one H200.", "HSE06 band edges of the host in our DFT code (28 atoms): 30 s on 16 vCPUs (AMD EPYC).", "HSE06 relaxation of the host's own cell in our DFT code (28 atoms): 87 s on 8 vCPUs (AMD EPYC).", "HSE06 band edges of the host in our DFT code (28 atoms): 61 s on 8 vCPUs (AMD EPYC).", "HSE06 relaxation, with a search for lower states, in our DFT code, 6 runs (112 atoms): 446 to 3,979 s each on 16 vCPUs (AMD EPYC, Intel Xeon).", "DD-RSH-CAM single point, with a search for lower states, in our DFT code, 2 runs (112 atoms): 419 to 903 s each on 16 vCPUs (AMD EPYC).", "DD-RSH-CAM relaxation, with a search for lower states, in our DFT code, 6 runs (112 atoms): 544 to 7,664 s each on 16 vCPUs (AMD EPYC, Intel Xeon).", "DD-RSH-CAM band edges of the host in our DFT code (28 atoms): 41 s on 16 vCPUs (AMD EPYC).", "DD-RSH-CAM relaxation of the host's own cell in our DFT code (28 atoms): 169 s on 8 vCPUs (Intel Xeon).", "DD-RSH-CAM band edges of the host in our DFT code (28 atoms): 123 s on 8 vCPUs (AMD EPYC).", "HSE06 single point, with a search for lower states, in our DFT code (112 atoms): 3,309 s on 16 vCPUs (Intel Xeon)."]}